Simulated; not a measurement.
{"formula": "SrMnPtO6", "space_group": "P312", "property": "electronic permittivity and Born charges", "method": {"name": "HSE06 perturbation theory, with the ions held, on the structure from r²SCAN, in its magnetic order", "program": "dft", "known_error": "In our tests of HSE06 on 15 magnetic insulators, beside four in which it gave no value or didn't finish, the electronic permittivity was typically 6% from the measured one, and no crystal's mean error was much over 10%, except in two compounds of Eu, whose values were 20 and 51% too high, but no tested crystal had a moment on a 4d or 5d metal."}, "notes": ["The indices and the reflectance, at normal incidence, hold well below the gap and above the vibrations, and the polarisability is by Clausius and Mossotti's relation. A single permittivity is a mean over directions, and the single index and the reflectance follow from the mean electronic permittivity. The principal indices are listed lowest first, and the birefringence is their spread.", "Tensors have x along a and y in the plane of a and b, and a Born tensor is that of the atom at its site's listed position, with a row for each direction of the field.", "The structure's stability wasn't tested in HSE06.", "The remaining notes are on the crystal's structure and ground state.", "With spin–orbit coupling a gap in r²SCAN is usually too narrow, so it needn't be nearer the real one than the gap without.", "The magnetic orders were compared without spin–orbit coupling, which is strong on Pt, and can change which is lowest.", "r²SCAN can choose the wrong magnetic order, or give one to a crystal that really has none."], "caution": "Some of these results are doubtful; see the notes after them.", "values": {"electronic_permittivity": 8.56, "refractive_index": 2.93, "principal_refractive_indices": [1.96, 3.305, 3.305], "birefringence": 1.344, "reflectance_below_the_gap": 0.241, "electronic_polarisability_Å3_per_formula_unit": 20.5, "electronic_permittivity_tensor": [[10.9, 0, 0], [0, 10.9, 0], [0, 0, 3.84]], "born_charges_e": [{"site": "Sr", "mean": 2.95, "tensor": [[2.39, 0, 0], [0, 2.39, 0], [0, 0, 4.05]]}, {"site": "Mn", "mean": 4.52, "tensor": [[6.5, 0, 0], [0, 6.5, 0], [0, 0, 0.55]]}, {"site": "Pt", "mean": 5.67, "tensor": [[7.29, 0, 0], [0, 7.29, 0], [0, 0, 2.43]]}, {"site": "O", "mean": -2.19, "tensor": [[-3.74, -0.85, -0.43], [-1.67, -1.65, 0.35], [-0.44, 0.31, -1.17]]}]}, "structure": {"cell": {"a": 5.086, "c": 5.348}, "sites": [["Sr", "1a", 0, 0, 0], ["Mn", "1d", "1/3", "2/3", 0.5], ["Pt", "1f", "2/3", "1/3", 0.5], ["O", "6l", 0.0113, 0.3863, 0.6979]], "relaxed_in": "r²SCAN", "starting_structure": "a calculated one from the Alexandria database"}, "ground_state": {"method": "r²SCAN", "program": "dft", "energy_above_hull_meV_per_atom": 73, "magnetic_order": "antiferromagnetic"}, "notes_on_the_results": {"notes": ["Where the gap without exact exchange is narrow or closed, as it is here, HSE06's electronic permittivity can be far off.", "Spin–orbit coupling closes the gap in r²SCAN, so these values, which leave it out, may be far off.", "The remaining notes are on the crystal's structure and ground state.", "Against the structure on which the magnetic orders were first compared, the lowest one's relaxation strains the crystal by up to 1.9% and shifts atoms by up to 0.08 Å.", "Without a U, the gap in r²SCAN of a compound with moments on an open d shell can be several times too narrow."]}, "run_times": {"this_property": ["HSE06 single point (18 atoms, 48 k-points, spin-polarised): 51 s on 16 vCPUs (Intel Xeon).", "HSE06 DFPT permittivity and Born charges with their ground state (18 atoms, 48 k-points, further k-points of its own for the field's response, spin-polarised): 9.2 min on 32 vCPUs (Intel Xeon).", "Together these used 5.1 vCPU-hours."]}}